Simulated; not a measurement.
{"material": "HfNCl on ZrNI", "family": "stacked monolayers of unlike semiconductors", "design": {"first": "ZrNI", "second": "HfNCl"}, "what": "The band offsets of one monolayer on another. The barrier for an electron is the second sheet's conduction edge less the first's, and for a hole the first's valence edge less the second's. Where a sheet's two faces are of different elements, the one named last faces the other sheet. A polar sheet's free structure may be given either way up. No sheet's stability was tested. Structures are Cartesian, in Å.", "method": "Each free sheet is relaxed in r²SCAN+rVV10 within its structure type, after a rough relaxation in PBEsol. Its band edges against the vacuum are HSE06's, with r²SCAN's shift by spin–orbit coupling. A slightly strained common cell, relaxed in r²SCAN+rVV10, adds the dipole that joining makes. It stands for a twisted or incommensurate stack, on which the spacing and binding depend. The sheets' mixing of states and screening of each other are left out, as are excitons, and an alloy is one ordered cell. All is in VASP, without spin polarisation.", "check_against_measurements": {"summary": "No barrier for electrons was scored against a measurement in this family. Five between dichalcogenides of Mo, W or Pt were missed by 0.07 eV on average (Baranowski 2017, Li 2021, Catanzaro 2023, Zhao 2024, Zhang 2025). The one that was found for another sheet, from MoS₂ into BN, is converted from two measurements for holes that disagree (Xing 2020, Huberich 2026), and the calculation is 1.3 eV under their mean. The barrier for holes failed its check, mostly through doubtful measurements that it missed by up to 2.8 eV, as from WSe₂ into SnS₂ (Zribi 2019). It was 0.4 to 0.5 eV too small into BN from three dichalcogenides (Ulstrup 2019, Sushko 2020, Magorrian 2022), and 0.4 too large from MoSe₂ into PbI₂ (Xiao 2020). From WS₂ into GaS it is 0.97 eV, against 0.58 for stoichiometric GaS and 0.92 for a sulphur-poor film (Lu 2021). The least change below is a guess from those misses. No binding energy was checked.", "properties": {"barrier for electrons": {"bar": "unchecked", "least_change_taken_as_resolved": "0.6 eV"}}, "failed": {"barrier for holes": "an error in a change of 1.12 eV, against a bar of 0.35 and 1.07 for predicting no change, mostly through three doubtful measurements among nine"}}, "caution": "Some of these results are doubtful; see the notes after them.", "first": {"name": "ZrNI", "formula": "ZrNI", "structure_type": "like β-ZrNCl", "edges_against_the_facing_vacuum_eV": {"r2SCAN": {"valence": -5.432, "conduction": -4.397}, "HSE06": {"valence": -5.728, "conduction": -4.191}, "HSE06_with_spin_orbit_shift": {"valence": -5.343, "conduction": -4.175}}, "edges_in_this_cell's_zone": ["Γ", "K"], "gap_eV": 1.168, "least_direct_gap_eV": 2.398, "vacuum_rise_from_far_to_facing_side_eV": -0.0, "before_relaxing": {"symbols": ["I", "Zr", "N", "N", "Zr", "I"], "cell": [[3.62, 0.0, 0.0], [-1.81, 3.135012, 0.0], [0.0, 0.0, 21.206068]], "positions": [[1.81, 1.045004, 7.0], [0.0, 0.0, 9.303034], [-0.0, 2.090008, 9.753034], [0.0, 0.0, 11.453034], [-0.0, 2.090008, 11.903034], [1.81, 1.045004, 14.206068]]}, "relaxed": {"symbols": ["I", "Zr", "N", "N", "Zr", "I"], "cell": [[3.727446, 0.0, 0.0], [-1.863723, 3.228063, 0.0], [0.0, 0.0, 20.955264]], "positions": [[1.863723, 1.076021, 7.0], [0.0, -0.0, 9.203664], [0.0, 2.152042, 9.609057], [0.0, -0.0, 11.346207], [0.0, 2.152042, 11.7516], [1.863723, 1.076021, 13.955264]]}}, "second": {"name": "HfNCl", "formula": "HfNCl", "structure_type": "like β-ZrNCl", "edges_against_the_facing_vacuum_eV": {"r2SCAN": {"valence": -6.909, "conduction": -4.247}, "HSE06": {"valence": -7.413, "conduction": -4.01}, "HSE06_with_spin_orbit_shift": {"valence": -7.421, "conduction": -4.048}}, "edges_in_this_cell's_zone": ["0.06 Å⁻¹ from Γ", "K"], "gap_eV": 3.373, "least_direct_gap_eV": 3.602, "vacuum_rise_from_far_to_facing_side_eV": -0.0, "before_relaxing": {"symbols": ["Cl", "Hf", "N", "N", "Hf", "Cl"], "cell": [[3.62, 0.0, 0.0], [-1.81, 3.135012, 0.0], [0.0, 0.0, 20.081532]], "positions": [[1.81, 1.045004, 7.0], [0.0, 0.0, 8.740766], [-0.0, 2.090008, 9.190766], [0.0, 0.0, 10.890766], [-0.0, 2.090008, 11.340766], [1.81, 1.045004, 13.081532]]}, "relaxed": {"symbols": ["Cl", "Hf", "N", "N", "Hf", "Cl"], "cell": [[3.563949, 0.0, 0.0], [-1.781974, 3.08647, 0.0], [0.0, 0.0, 20.210818]], "positions": [[1.781974, 1.028823, 7.0], [0.0, -0.0, 8.801975], [0.0, 2.057647, 9.250031], [0.0, -0.0, 10.960787], [0.0, 2.057647, 11.408844], [1.781974, 1.028823, 13.210818]]}}, "alignment": "type I, with both carriers lowest in ZrNI", "barriers_from_first_into_second_eV": {"electron": 0.087, "hole": 2.118}, "stack": {"principal_strains": [[-0.0217, -0.0217], [0.0232, 0.0232]], "spacing_A": 3.575, "rigid_binding_meV_per_A2": 13.95, "rise_of_second_sheet_by_the_dipole_eV": -0.039, "before_relaxing": {"symbols": ["I", "Zr", "N", "N", "Zr", "I", "I", "Zr", "N", "N", "Zr", "I", "I", "Zr", "N", "N", "Zr", "I", "I", "Zr", "N", "N", "Zr", "I", "I", "Zr", "N", "N", "Zr", "I", "I", "Zr", "N", "N", "Zr", "I", "I", "Zr", "N", "N", "Zr", "I", "Cl", "Hf", "N", "N", "Hf", "Cl", "Cl", "Hf", "N", "N", "Hf", "Cl", "Cl", "Hf", "N", "N", "Hf", "Cl", "Cl", "Hf", "N", "N", "Hf", "Cl", "Cl", "Hf", "N", "N", "Hf", "Cl", "Cl", "Hf", "N", "N", "Hf", "Cl", "Cl", "Hf", "N", "N", "Hf", "Cl"], "cell": [[9.648034, 0.0, 0.0], [4.824016, 8.355442, 0.0], [0.0, 0.0, 30.640082]], "positions": [[7.580598, 5.172416, 7.0], [8.269743, 7.161807, 9.203664], [9.648033, 5.570294, 9.609057], [8.269743, 7.161807, 11.346207], [9.648033, 5.570294, 11.7516], [7.580598, 5.172416, 13.955264], [11.026324, 3.978782, 7.0], [11.715469, 5.968173, 9.203664], [3.445726, 4.37666, 9.609057], [11.715469, 5.968173, 11.346207], [3.445726, 4.37666, 11.7516], [11.026324, 3.978782, 13.955264], [4.824017, 2.785147, 7.0], [5.513162, 4.774538, 9.203664], [6.891452, 3.183025, 9.609057], [5.513162, 4.774538, 11.346207], [6.891452, 3.183025, 11.7516], [4.824017, 2.785147, 13.955264], [8.269743, 1.591513, 7.0], [8.958888, 3.580904, 9.203664], [10.337179, 1.989391, 9.609057], [8.958888, 3.580904, 11.346207], [10.337179, 1.989391, 11.7516], [8.269743, 1.591513, 13.955264], [2.067436, 0.397878, 7.0], [2.756581, 2.387269, 9.203664], [4.134872, 0.795756, 9.609057], [2.756581, 2.387269, 11.346207], [4.134872, 0.795756, 11.7516], [2.067436, 0.397878, 13.955264], [10.337179, 7.559685, 7.0], [6.202307, 1.193635, 9.203664], [12.404614, 7.957563, 9.609057], [6.202307, 1.193635, 11.346207], [12.404614, 7.957563, 11.7516], [10.337179, 7.559685, 13.955264], [4.134871, 6.366051, 7.0], [0.0, 0.0, 9.203664], [6.202307, 6.763929, 9.609057], [0.0, 0.0, 11.346207], [6.202307, 6.763929, 11.7516], [4.134871, 6.366051, 13.955264], [9.268889, 7.729685, 23.640082], [11.336324, 7.331807, 21.838107], [9.958033, 5.740294, 21.390051], [11.336324, 7.331807, 19.679295], [9.958033, 5.740294, 19.231238], [9.268889, 7.729685, 17.429264], [8.579744, 4.148782, 23.640082], [10.647179, 3.750904, 21.838107], [9.268888, 2.15939, 21.390051], [10.647179, 3.750904, 19.679295], [9.268888, 2.15939, 19.231238], [8.579744, 4.148782, 17.429264], [5.823163, 6.536051, 23.640082], [7.890598, 6.138173, 21.838107], [6.512307, 4.546659, 21.390051], [7.890598, 6.138173, 19.679295], [6.512307, 4.546659, 19.231238], [5.823163, 6.536051, 17.429264], [5.134017, 2.955147, 23.640082], [7.201453, 2.557269, 21.838107], [5.823162, 0.965756, 21.390051], [7.201453, 2.557269, 19.679295], [5.823162, 0.965756, 19.231238], [5.134017, 2.955147, 17.429264], [12.02547, 5.342416, 23.640082], [4.444871, 4.944538, 21.838107], [3.066581, 3.353025, 21.390051], [4.444871, 4.944538, 19.679295], [3.066581, 3.353025, 19.231238], [12.02547, 5.342416, 17.429264], [1.688291, 1.761513, 23.640082], [3.755726, 1.363635, 21.838107], [7.201452, 8.127563, 21.390051], [3.755726, 1.363635, 19.679295], [7.201452, 8.127563, 19.231238], [1.688291, 1.761513, 17.429264], [7.890599, 0.567878, 23.640082], [0.31, 0.17, 21.838107], [13.40376, 6.933928, 21.390051], [0.31, 0.17, 19.679295], [13.40376, 6.933928, 19.231238], [7.890599, 0.567878, 17.429264]]}, "relaxed": {"symbols": ["I", "Zr", "N", "N", "Zr", "I", "I", "Zr", "N", "N", "Zr", "I", "I", "Zr", "N", "N", "Zr", "I", "I", "Zr", "N", "N", "Zr", "I", "I", "Zr", "N", "N", "Zr", "I", "I", "Zr", "N", "N", "Zr", "I", "I", "Zr", "N", "N", "Zr", "I", "Cl", "Hf", "N", "N", "Hf", "Cl", "Cl", "Hf", "N", "N", "Hf", "Cl", "Cl", "Hf", "N", "N", "Hf", "Cl", "Cl", "Hf", "N", "N", "Hf", "Cl", "Cl", "Hf", "N", "N", "Hf", "Cl", "Cl", "Hf", "N", "N", "Hf", "Cl", "Cl", "Hf", "N", "N", "Hf", "Cl"], "cell": [[9.648034, 0.0, 0.0], [4.824016, 8.355442, 0.0], [0.0, 0.0, 30.719503]], "positions": [[7.580103, 5.172212, 7.000636], [8.270428, 7.162345, 9.226121], [9.648065, 5.570462, 9.648601], [8.271442, 7.162176, 11.407296], [9.648204, 5.570175, 11.83091], [7.57706, 5.175951, 14.060144], [11.026701, 3.978432, 7.000652], [11.715629, 5.967132, 9.226064], [3.44659, 4.376166, 9.648592], [11.715846, 5.965593, 11.406941], [3.446317, 4.374756, 11.832679], [11.024351, 3.976149, 14.063948], [4.824008, 2.785122, 7.0], [5.513584, 4.773955, 9.22573], [6.890926, 3.182601, 9.648583], [5.513918, 4.775436, 11.407158], [6.889789, 3.18314, 11.831857], [4.82017, 2.78268, 14.038675], [8.269744, 1.591427, 7.00034], [8.958098, 3.581335, 9.226018], [10.336246, 1.989599, 9.648667], [8.958006, 3.582613, 11.406955], [10.335566, 1.989685, 11.830561], [8.271699, 1.597729, 14.05379], [2.067251, 0.397895, 7.000281], [2.756879, 2.387955, 9.225608], [4.134622, 0.796672, 9.648502], [2.754233, 2.38766, 11.406673], [4.135824, 0.797297, 11.83207], [2.068823, 0.392809, 14.060164], [10.337187, 7.560182, 7.000585], [6.201468, 1.193653, 9.2255], [12.404651, 7.956785, 9.64857], [6.202369, 1.192156, 11.406039], [12.405119, 7.955844, 11.830401], [10.344477, 7.55918, 14.053801], [4.134845, 6.366069, 7.00032], [0.000108, -9.7e-05, 9.2214], [6.202919, 6.764442, 9.648782], [-3.5e-05, -0.000261, 11.407888], [6.20325, 6.76494, 11.83118], [4.133168, 6.366481, 14.063038], [9.268759, 7.730091, 23.718046], [11.336361, 7.331744, 21.94648], [9.957824, 5.740544, 21.523782], [11.335402, 7.33146, 19.824616], [9.958234, 5.74003, 19.402352], [9.259805, 7.731735, 17.633483], [8.580697, 4.148893, 23.718291], [10.646821, 3.750996, 21.946699], [9.269048, 2.159431, 21.524266], [10.647912, 3.751714, 19.825033], [9.269674, 2.159704, 19.402019], [8.584917, 4.142767, 17.62794], [5.822608, 6.534618, 23.718711], [7.890509, 6.138157, 21.946622], [6.512059, 4.546463, 21.524022], [7.891002, 6.137098, 19.825135], [6.51224, 4.546577, 19.402921], [5.827021, 6.53711, 17.622716], [5.136989, 2.955311, 23.718204], [7.201608, 2.557173, 21.946752], [5.823005, 0.965817, 21.524415], [7.203339, 2.556881, 19.825045], [5.823451, 0.965911, 19.404322], [5.139137, 2.958066, 17.645599], [12.02569, 5.342759, 23.718463], [4.44462, 4.945004, 21.946668], [3.066295, 3.353062, 21.525271], [4.444389, 4.946042, 19.824781], [3.066398, 3.353287, 19.403715], [12.027011, 5.345252, 17.625033], [1.687626, 1.761163, 23.719503], [3.755328, 1.363549, 21.946532], [7.201204, 8.126876, 21.524105], [3.75503, 1.363699, 19.824896], [7.201894, 8.127191, 19.401695], [1.686929, 1.766387, 17.628158], [7.886726, 0.569457, 23.71797], [0.310104, 0.169961, 21.946271], [13.403366, 6.934583, 21.523764], [0.310826, 0.170128, 19.823938], [13.403537, 6.93414, 19.401212], [7.886971, 0.560294, 17.632612]]}}, "notes_on_the_results": {"warnings": ["One barrier is too near zero for this method to settle the type of alignment."]}, "run_times": ["r²SCAN+rVV10 relaxation of a free sheet in VASP, on 9×9 k-points, 2 runs (6 atoms): 434 to 499 s each on 16 vCPUs (AMD EPYC).", "r²SCAN and HSE06 bands of a free sheet in VASP, on 12×12 k-points (6 atoms): 520 s on 16 vCPUs (AMD EPYC).", "r²SCAN bands of a free sheet with spin–orbit coupling in VASP, on 24×24 k-points (6 atoms): 272 s on 16 vCPUs (Intel Xeon).", "r²SCAN and HSE06 bands of a free sheet in VASP, on 18×18 k-points (6 atoms): 1,221 s on 16 vCPUs (AMD EPYC).", "r²SCAN bands of a free sheet with spin–orbit coupling in VASP, on 36×36 k-points (6 atoms): 380 s on 16 vCPUs (AMD EPYC).", "r²SCAN+rVV10 search for the stack's spacing in VASP, on 3×3 k-points (84 atoms): 3,830 s on 16 vCPUs (AMD EPYC).", "r²SCAN+rVV10 relaxation of the stack in VASP, on 3×3 k-points (84 atoms): 4,302 s on 16 vCPUs (AMD EPYC).", "r²SCAN+rVV10 energy and dipole of the stack in VASP, on 3×3 k-points (84 atoms): 2,268 s on 16 vCPUs (AMD EPYC).", "r²SCAN+rVV10 energy and dipole of the stack's lower sheet in VASP, on 3×3 k-points (42 atoms): 790 s on 16 vCPUs (AMD EPYC).", "r²SCAN+rVV10 energy and dipole of the stack's upper sheet in VASP, on 3×3 k-points (42 atoms): 1,356 s on 16 vCPUs (AMD EPYC)."]}